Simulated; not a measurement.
{"material": "amorphous Al₀.₉B₀.₁O₁.₅ on 4H-SiC", "family": "amorphous insulators on GaN and silicon carbide", "design": {"channel": "4H-SiC", "host": "Al", "guest": "B", "share": 0.1, "nitrogen": 0}, "what": "one periodic stack of amorphous Al₀.₉B₀.₁O₁.₅ and 4H-SiC(0001), with two interfaces", "formula": "Al43B5C120H24O84Si120", "method": "Quenched from the melt with the learned potential PET-MAD, and partly relaxed in r²SCAN with the channel's inner planes held. The barriers use this stack's line-up, HSE06 edges for the channel, and dielectric-dependent PBE0 edges for the vibrating glass. The channel is two mirrored halves, whose backs are capped with hydrogen and face each other across a gap.", "check_against_measurements": {"summary": "Barriers for holes were compared with 18 photoemission values from three groups, mostly of simple oxides on GaN. A change of insulator within one group's values was 0.63 eV off, against 1.03 eV for predicting no change, but among the metal oxides alone it was hardly better than predicting no change. Barriers for electrons failed the same check (1.6 eV off, no better than no change), and oxynitrides, the interface's own dipole and the other properties are unchecked.", "properties": {"barrier for holes": {"bar": "missed, with an error in a change of 0.63 eV, where 0.5 was allowed and predicting no change gives 1.03", "least_change_taken_as_resolved": "0.65 eV"}}, "failed": {"barrier for electrons": "an error in a change of 1.63 eV, against a bar of 0.50 and 1.60 for predicting no change"}}, "known_limit": "Against 12 measured cases on GaN and SiC, ten of this method's conduction edges were within about 0.8 eV, as often high as low. MgO's was about 3 eV too low, and that of an oxide of Al and Ti 1.5 eV too high. So a change in the barrier for electrons between insulators was no better than predicting none.", "caveats": ["By our own rule, a cell is partly crystallised if its cations' strongest Bragg peak is over half a perfect crystal's. Glassy ones have 0.15 to 0.4 of it, and some lie between.", "The hybrid's gaps of these glasses can miss those of real films by about 2 eV either way. Silica's is 9.9 eV against a measured 8.9 (Afanas'ev and Stesmans, 2000), and MgO's barriers on GaN are 2.3 eV for holes and 0.1 for electrons, against a measured 1.2 and 2.8 (Supardan and colleagues, 2019)."], "against_photoemission": "This very pair wasn't compared. In the check's Al₂O₃ on 4H-SiC, the insulator's conduction edge over the channel's valence edge is 0.82 eV below one group's measured value, and the barrier for holes is 0.71 eV above one group's measured value. This design may miss by another amount.", "quench_ps": 13.8, "partly_crystallised": false, "strongest_bragg_peak_of_the_cations": 0.245, "barriers_ev": {"electrons": 1.175, "holes": 3.064}, "r2scan_gap_at_one_k_point_ev": 2.347, "largest_force_left_ev_angstrom": 0.226, "structure_from_learned_potential": {"lattice_angstrom": [[9.228, 5.328, 0.0], [-9.228, 5.328, 0.0], [0.0, 0.0, 46.773]], "sites_fractional": [["Si", 0.9969, 0.4967, 0.5856], ["Si", 0.1716, 0.8357, 0.5867], ["Si", 0.0064, 0.001, 0.5853], ["Si", 0.1648, 0.331, 0.5843], ["Si", 0.3309, 0.6669, 0.5862], ["Si", 0.3374, 0.1722, 0.5845], ["Si", 0.5008, 0.5068, 0.5856], ["Si", 0.6737, 0.8435, 0.5878], ["Si", 0.5001, 0.0018, 0.5867], ["Si", 0.6698, 0.3441, 0.5864], ["Si", 0.8412, 0.6714, 0.5847], ["Si", 0.8363, 0.1692, 0.5855], ["C", 0.1654, 0.6669, 0.5731], ["C", 0.3354, 0.0024, 0.5727], ["C", 0.169, 0.1682, 0.5713], ["C", 0.3319, 0.5014, 0.5727], ["C", 0.5012, 0.8348, 0.5737], ["C", 0.5034, 0.3398, 0.5724], ["C", 0.6714, 0.6732, 0.5738], ["C", 0.8392, 0.004, 0.5725], ["C", 0.6676, 0.1714, 0.5741], ["C", 0.8352, 0.5027, 0.5716], ["C", 0.0062, 0.8366, 0.572], ["C", 0.0011, 0.3345, 0.5717], ["Si", 0.1662, 0.6668, 0.5323], ["Si", 0.3334, 1.0, 0.5322], ["Si", 0.1666, 0.1666, 0.5315], ["Si", 0.3329, 0.5003, 0.532], ["Si", 0.5003, 0.8336, 0.5327], ["Si", 0.5009, 0.3346, 0.532], ["Si", 0.6675, 0.6682, 0.5326], ["Si", 0.8343, 0.0005, 0.5322], ["Si", 0.6665, 0.1675, 0.5327], ["Si", 0.8334, 0.5001, 0.5317], ["Si", 0.0013, 0.834, 0.5318], ["Si", 0.0001, 0.3334, 0.5316], ["C", 0.1667, 0.5, 0.5187], ["C", 0.3333, 0.8333, 0.5187], ["C", 0.1667, 1.0, 0.5187], ["C", 0.3333, 0.3333, 0.5187], ["C", 0.5, 0.6667, 0.5187], ["C", 0.5, 0.1667, 0.5187], ["C", 0.6667, 0.5, 0.5187], ["C", 0.8333, 0.8333, 0.5187], ["C", 0.6667, 1.0, 0.5187], ["C", 0.8333, 0.3333, 0.5187], ["C", 0.0, 0.6667, 0.5187], ["C", 0.0, 0.1667, 0.5187], ["Si", 0.1667, 0.5, 0.4782], ["Si", 0.3333, 0.8333, 0.4782], ["Si", 0.1667, 1.0, 0.4782], ["Si", 0.3333, 0.3333, 0.4782], ["Si", 0.5, 0.6667, 0.4782], ["Si", 0.5, 0.1667, 0.4782], ["Si", 0.6667, 0.5, 0.4782], ["Si", 0.8333, 0.8333, 0.4782], ["Si", 0.6667, 1.0, 0.4782], ["Si", 0.8333, 0.3333, 0.4782], ["Si", 0.0, 0.6667, 0.4782], ["Si", 0.0, 0.1667, 0.4782], ["C", 0.1667, 0.6667, 0.4648], ["C", 0.3333, 0.0, 0.4648], ["C", 0.1667, 0.1667, 0.4648], ["C", 0.3333, 0.5, 0.4648], ["C", 0.5, 0.8333, 0.4648], ["C", 0.5, 0.3333, 0.4648], ["C", 0.6667, 0.6667, 0.4648], ["C", 0.8333, 0.0, 0.4648], ["C", 0.6667, 0.1667, 0.4648], ["C", 0.8333, 0.5, 0.4648], ["C", 0.0, 0.8333, 0.4648], ["C", 0.0, 0.3333, 0.4648], ["Si", 0.1667, 0.6667, 0.4244], ["Si", 0.3333, 0.0, 0.4244], ["Si", 0.1667, 0.1667, 0.4244], ["Si", 0.3333, 0.5, 0.4244], ["Si", 0.5, 0.8333, 0.4244], ["Si", 0.5, 0.3333, 0.4244], ["Si", 0.6667, 0.6667, 0.4244], ["Si", 0.8333, 0.0, 0.4244], ["Si", 0.6667, 0.1667, 0.4244], ["Si", 0.8333, 0.5, 0.4244], ["Si", 0.0, 0.8333, 0.4244], ["Si", 0.0, 0.3333, 0.4244], ["C", 1.0, 0.5, 0.4111], ["C", 0.1667, 0.8333, 0.4111], ["C", 0.0, 0.0, 0.4111], ["C", 0.1667, 0.3333, 0.4111], ["C", 0.3333, 0.6667, 0.4111], ["C", 0.3333, 0.1667, 0.4111], ["C", 0.5, 0.5, 0.4111], ["C", 0.6667, 0.8333, 0.4111], ["C", 0.5, 1.0, 0.4111], ["C", 0.6667, 0.3333, 0.4111], ["C", 0.8333, 0.6667, 0.4111], ["C", 0.8333, 0.1667, 0.4111], ["Si", 1.0, 0.5, 0.3706], ["Si", 0.1667, 0.8333, 0.3706], ["Si", 0.0, 0.0, 0.3706], ["Si", 0.1667, 0.3333, 0.3706], ["Si", 0.3333, 0.6667, 0.3706], ["Si", 0.3333, 0.1667, 0.3706], ["Si", 0.5, 0.5, 0.3706], ["Si", 0.6667, 0.8333, 0.3706], ["Si", 0.5, 1.0, 0.3706], ["Si", 0.6667, 0.3333, 0.3706], ["Si", 0.8333, 0.6667, 0.3706], ["Si", 0.8333, 0.1667, 0.3706], ["C", 0.1667, 0.6667, 0.3571], ["C", 0.3333, 0.0, 0.3571], ["C", 0.1667, 0.1667, 0.3571], ["C", 0.3333, 0.5, 0.3571], ["C", 0.5, 0.8333, 0.3571], ["C", 0.5, 0.3333, 0.3571], ["C", 0.6667, 0.6667, 0.3571], ["C", 0.8333, 0.0, 0.3571], ["C", 0.6667, 0.1667, 0.3571], ["C", 0.8333, 0.5, 0.3571], ["C", 0.0, 0.8333, 0.3571], ["C", 0.0, 0.3333, 0.3571], ["H", 0.1667, 0.6667, 0.3342], ["H", 0.3333, 0.0, 0.3342], ["H", 0.1667, 0.1667, 0.3342], ["H", 0.3333, 0.5, 0.3342], ["H", 0.5, 0.8333, 0.3342], ["H", 0.5, 0.3333, 0.3342], ["H", 0.6667, 0.6667, 0.3342], ["H", 0.8333, 0.0, 0.3342], ["H", 0.6667, 0.1667, 0.3342], ["H", 0.8333, 0.5, 0.3342], ["H", 0.0, 0.8333, 0.3342], ["H", 0.0, 0.3333, 0.3342], ["Si", 0.9957, 0.4994, 0.9997], ["Si", 0.1593, 0.8324, 0.0012], ["Si", 0.9915, 0.9975, 0.0011], ["Si", 0.1614, 0.335, 0.0016], ["Si", 0.3307, 0.6723, 0.9985], ["Si", 0.3233, 0.1651, 0.0005], ["Si", 0.495, 0.497, 0.9977], ["Si", 0.668, 0.8459, 0.9962], ["Si", 0.4965, 0.0045, 0.0011], ["Si", 0.6649, 0.3319, 0.9987], ["Si", 0.8169, 0.6539, 0.9956], ["Si", 0.8335, 0.1707, 0.0026], ["C", 0.1635, 0.6678, 0.0131], ["C", 0.3271, 0.001, 0.0139], ["C", 0.1606, 0.1671, 0.0143], ["C", 0.3316, 0.503, 0.0119], ["C", 0.4985, 0.8368, 0.0124], ["C", 0.4954, 0.3317, 0.0124], ["C", 0.6599, 0.6693, 0.0102], ["C", 0.8298, 0.0016, 0.0143], ["C", 0.6638, 0.1675, 0.0138], ["C", 0.8288, 0.4987, 0.0128], ["C", 0.9895, 0.8267, 0.0122], ["C", 0.999, 0.3367, 0.0151], ["Si", 0.1661, 0.6669, 0.0537], ["Si", 0.3323, 0.0004, 0.0542], ["Si", 0.1658, 0.1668, 0.0543], ["Si", 0.3339, 0.5012, 0.0533], ["Si", 0.5003, 0.8337, 0.0532], ["Si", 0.4995, 0.3334, 0.0533], ["Si", 0.6655, 0.6675, 0.0522], ["Si", 0.8323, 0.9995, 0.0541], ["Si", 0.666, 0.167, 0.0541], ["Si", 0.8325, 0.5003, 0.0532], ["Si", 0.9971, 0.8307, 0.0532], ["Si", 0.0001, 0.3341, 0.0546], ["C", 0.1667, 0.5, 0.0672], ["C", 0.3333, 0.8333, 0.0672], ["C", 0.1667, 1.0, 0.0672], ["C", 0.3333, 0.3333, 0.0672], ["C", 0.5, 0.6667, 0.0672], ["C", 0.5, 0.1667, 0.0672], ["C", 0.6667, 0.5, 0.0672], ["C", 0.8333, 0.8333, 0.0672], ["C", 0.6667, 1.0, 0.0672], ["C", 0.8333, 0.3333, 0.0672], ["C", 0.0, 0.6667, 0.0672], ["C", 0.0, 0.1667, 0.0672], ["Si", 0.1667, 0.5, 0.1077], ["Si", 0.3333, 0.8333, 0.1077], ["Si", 0.1667, 1.0, 0.1077], ["Si", 0.3333, 0.3333, 0.1077], ["Si", 0.5, 0.6667, 0.1077], ["Si", 0.5, 0.1667, 0.1077], ["Si", 0.6667, 0.5, 0.1077], ["Si", 0.8333, 0.8333, 0.1077], ["Si", 0.6667, 1.0, 0.1077], ["Si", 0.8333, 0.3333, 0.1077], ["Si", 0.0, 0.6667, 0.1077], ["Si", 0.0, 0.1667, 0.1077], ["C", 0.1667, 0.6667, 0.1211], ["C", 0.3333, 0.0, 0.1211], ["C", 0.1667, 0.1667, 0.1211], ["C", 0.3333, 0.5, 0.1211], ["C", 0.5, 0.8333, 0.1211], ["C", 0.5, 0.3333, 0.1211], ["C", 0.6667, 0.6667, 0.1211], ["C", 0.8333, 0.0, 0.1211], ["C", 0.6667, 0.1667, 0.1211], ["C", 0.8333, 0.5, 0.1211], ["C", 0.0, 0.8333, 0.1211], ["C", 0.0, 0.3333, 0.1211], ["Si", 0.1667, 0.6667, 0.1615], ["Si", 0.3333, 0.0, 0.1615], ["Si", 0.1667, 0.1667, 0.1615], ["Si", 0.3333, 0.5, 0.1615], ["Si", 0.5, 0.8333, 0.1615], ["Si", 0.5, 0.3333, 0.1615], ["Si", 0.6667, 0.6667, 0.1615], ["Si", 0.8333, 0.0, 0.1615], ["Si", 0.6667, 0.1667, 0.1615], ["Si", 0.8333, 0.5, 0.1615], ["Si", 0.0, 0.8333, 0.1615], ["Si", 0.0, 0.3333, 0.1615], ["C", 1.0, 0.5, 0.1748], ["C", 0.1667, 0.8333, 0.1748], ["C", 0.0, 0.0, 0.1748], ["C", 0.1667, 0.3333, 0.1748], ["C", 0.3333, 0.6667, 0.1748], ["C", 0.3333, 0.1667, 0.1748], ["C", 0.5, 0.5, 0.1748], ["C", 0.6667, 0.8333, 0.1748], ["C", 0.5, 1.0, 0.1748], ["C", 0.6667, 0.3333, 0.1748], ["C", 0.8333, 0.6667, 0.1748], ["C", 0.8333, 0.1667, 0.1748], ["Si", 1.0, 0.5, 0.2153], ["Si", 0.1667, 0.8333, 0.2153], ["Si", 0.0, 0.0, 0.2153], ["Si", 0.1667, 0.3333, 0.2153], ["Si", 0.3333, 0.6667, 0.2153], ["Si", 0.3333, 0.1667, 0.2153], ["Si", 0.5, 0.5, 0.2153], ["Si", 0.6667, 0.8333, 0.2153], ["Si", 0.5, 1.0, 0.2153], ["Si", 0.6667, 0.3333, 0.2153], ["Si", 0.8333, 0.6667, 0.2153], ["Si", 0.8333, 0.1667, 0.2153], ["C", 0.1667, 0.6667, 0.2288], ["C", 0.3333, 0.0, 0.2288], ["C", 0.1667, 0.1667, 0.2288], ["C", 0.3333, 0.5, 0.2288], ["C", 0.5, 0.8333, 0.2288], ["C", 0.5, 0.3333, 0.2288], ["C", 0.6667, 0.6667, 0.2288], ["C", 0.8333, 0.0, 0.2288], ["C", 0.6667, 0.1667, 0.2288], ["C", 0.8333, 0.5, 0.2288], ["C", 0.0, 0.8333, 0.2288], ["C", 0.0, 0.3333, 0.2288], ["H", 0.1667, 0.6667, 0.2517], ["H", 0.3333, 0.0, 0.2517], ["H", 0.1667, 0.1667, 0.2517], ["H", 0.3333, 0.5, 0.2517], ["H", 0.5, 0.8333, 0.2517], ["H", 0.5, 0.3333, 0.2517], ["H", 0.6667, 0.6667, 0.2517], ["H", 0.8333, 0.0, 0.2517], ["H", 0.6667, 0.1667, 0.2517], ["H", 0.8333, 0.5, 0.2517], ["H", 0.0, 0.8333, 0.2517], ["H", 0.0, 0.3333, 0.2517], ["Al", 0.3781, 0.2696, 0.6884], ["Al", 0.0184, 0.8009, 0.6427], ["Al", 0.6422, 0.6562, 0.8363], ["O", 0.0531, 0.7157, 0.8225], ["O", 0.2341, 0.7189, 0.6833], ["O", 0.8873, 0.3728, 0.6705], ["O", 0.5069, 0.2599, 0.6643], ["O", 0.2324, 0.8951, 0.8506], ["O", 0.1912, 0.147, 0.6725], ["O", 0.4784, 0.007, 0.9661], ["O", 0.8512, 0.1888, 0.9681], ["O", 0.4901, 0.5134, 0.6204], ["O", 0.327, 0.6766, 0.8025], ["Al", 0.9983, 0.3351, 0.9476], ["Al", 0.1797, 0.1675, 0.6355], ["Al", 0.2298, 0.9318, 0.8945], ["Al", 0.9729, 0.5398, 0.9002], ["O", 0.1139, 0.9692, 0.9135], ["O", 0.9581, 0.8636, 0.6722], ["O", 0.568, 0.4936, 0.903], ["Al", 0.121, 0.6965, 0.8573], ["O", 0.0196, 0.537, 0.7173], ["Al", 0.1784, 0.0302, 0.7318], ["O", 0.0278, 0.0501, 0.7213], ["Al", 0.312, 0.1218, 0.8445], ["O", 0.4762, 0.4594, 0.9622], ["O", 0.3674, 0.9638, 0.6686], ["O", 0.828, 0.6582, 0.7195], ["Al", 0.1529, 0.6656, 0.7971], ["O", 0.1154, 0.7265, 0.8944], ["O", 0.1733, 0.8517, 0.9651], ["O", 0.652, 0.2192, 0.718], ["O", 0.3674, 0.9431, 0.9184], ["O", 0.6753, 0.3784, 0.6218], ["Al", 0.1214, 0.3612, 0.7845], ["Al", 0.306, 0.3217, 0.9481], ["Al", 0.9952, 0.3214, 0.6433], ["O", 0.1468, 0.3063, 0.6201], ["O", 0.3724, 0.315, 0.8548], ["O", 0.7266, 0.6184, 0.864], ["O", 0.7011, 0.9532, 0.7603], ["Al", 0.8972, 0.0586, 0.7476], ["O", 0.3424, 0.1128, 0.8807], ["O", 0.6883, 0.8912, 0.9624], ["O", 0.9464, 0.1485, 0.664], ["O", 0.6929, 0.8761, 0.6217], ["Al", 0.4102, 0.2992, 0.8931], ["O", 0.1239, 0.4407, 0.7509], ["O", 0.6157, 0.415, 0.7625], ["O", 0.2627, 0.3128, 0.9116], ["O", 0.9914, 0.9929, 0.9666], ["Al", 0.7738, 0.7259, 0.6851], ["Al", 0.0018, 0.0432, 0.6837], ["O", 0.1782, 0.8318, 0.6227], ["O", 0.0111, 0.1724, 0.7768], ["O", 0.6695, 0.0974, 0.6662], ["O", 0.4937, 0.9006, 0.7156], ["O", 0.6611, 0.3237, 0.9642], ["O", 0.2213, 0.0772, 0.7674], ["O", 0.992, 0.643, 0.6623], ["O", 0.6093, 0.6774, 0.7082], ["O", 0.7441, 0.8924, 0.6787], ["Al", 0.0844, 0.2873, 0.8984], ["O", 0.3348, 0.1849, 0.6191], ["O", 0.6417, 0.6399, 0.7667], ["O", 0.8737, 0.6746, 0.6192], ["O", 0.7961, 0.5221, 0.9067], ["O", 0.0604, 0.455, 0.8073], ["B", 0.3437, 0.6381, 0.829], ["Al", 0.5313, 0.1163, 0.9314], ["Al", 0.8395, 0.5076, 0.6433], ["B", 0.6136, 0.5117, 0.7814], ["O", 0.9601, 0.1693, 0.924], ["O", 0.5041, 0.2649, 0.9227], ["Al", 0.5493, 0.4298, 0.647], ["O", 0.1262, 0.9953, 0.8217], ["Al", 0.1279, 0.9839, 0.9488], ["O", 0.4984, 0.0944, 0.7594], ["O", 0.6734, 0.0963, 0.9209], ["O", 0.4452, 0.5949, 0.8365], ["O", 0.9691, 0.4642, 0.6202], ["O", 0.2877, 0.1561, 0.9645], ["O", 0.0615, 0.6278, 0.7619], ["O", 0.162, 0.3377, 0.9654], ["O", 0.3149, 0.659, 0.6215], ["O", 0.974, 0.5084, 0.8627], ["O", 0.4192, 0.1697, 0.8142], ["Al", 0.3474, 0.5448, 0.651], ["O", 0.3956, 0.422, 0.667], ["Al", 0.0705, 0.0467, 0.7896], ["Al", 0.5183, 0.1091, 0.6531], ["O", 0.8195, 0.1303, 0.7222], ["Al", 0.5649, 0.8041, 0.6943], ["Al", 0.7303, 0.8267, 0.7809], ["O", 0.1561, 0.4628, 0.6621], ["Al", 0.7655, 0.0166, 0.6481], ["O", 0.2459, 0.8761, 0.7969], ["Al", 0.0717, 0.5513, 0.6797], ["Al", 0.9979, 0.6876, 0.7298], ["Al", 0.0656, 0.4329, 0.8452], ["Al", 0.526, 0.2518, 0.7362], ["O", 0.5854, 0.4987, 0.8101], ["O", 0.3292, 0.6951, 0.9639], ["O", 0.9998, 0.4829, 0.9656], ["O", 0.9159, 0.9119, 0.7697], ["Al", 0.3344, 0.8019, 0.6483], ["O", 0.7777, 0.6125, 0.962], ["O", 0.7143, 0.5626, 0.6633], ["B", 0.7006, 0.55, 0.8896], ["O", 0.349, 0.1292, 0.7154], ["B", 0.0723, 0.5253, 0.7441], ["B", 0.1591, 0.8731, 0.8222], ["Al", 0.3974, 0.4092, 0.8236], ["Al", 0.6345, 0.5585, 0.7311], ["Al", 0.7824, 0.0517, 0.9402], ["O", 0.8453, 0.1739, 0.6205], ["O", 0.0746, 0.2963, 0.8618], ["Al", 0.7804, 0.2205, 0.694], ["O", 0.5075, 0.3881, 0.716], ["O", 0.2663, 0.3544, 0.7985], ["Al", 0.3195, 0.8831, 0.7027], ["O", 0.1563, 0.8565, 0.7228], ["O", 0.4536, 0.7298, 0.6642], ["O", 0.0348, 0.999, 0.6207], ["O", 0.4875, 0.9953, 0.6219], ["O", 0.7216, 0.8107, 0.817], ["Al", 0.3295, 0.8452, 0.9498], ["Al", 0.647, 0.4513, 0.9397], ["Al", 0.6242, 0.049, 0.7394], ["O", 0.0425, 0.428, 0.9135], ["O", 0.2382, 0.6165, 0.8495], ["Al", 0.3637, 0.0561, 0.7857]]}, "structure_after_r2scan": {"lattice_angstrom": [[9.228, 5.328, 0.0], [-9.228, 5.328, 0.0], [0.0, 0.0, 46.773]], "sites_fractional": [["Si", 0.9979, 0.4919, 0.5853], ["Si", 0.1716, 0.8339, 0.5864], ["Si", 0.0051, 0.9977, 0.5852], ["Si", 0.1667, 0.3269, 0.5841], ["Si", 0.3325, 0.6647, 0.5864], ["Si", 0.3382, 0.1684, 0.5844], ["Si", 0.5011, 0.5016, 0.5859], ["Si", 0.6728, 0.8379, 0.5875], ["Si", 0.5034, 0.0014, 0.5855], ["Si", 0.6702, 0.3379, 0.5854], ["Si", 0.842, 0.6665, 0.5853], ["Si", 0.8368, 0.1644, 0.5852], ["C", 0.1662, 0.6639, 0.5734], ["C", 0.3363, 0.0, 0.5724], ["C", 0.1695, 0.1644, 0.5711], ["C", 0.3334, 0.4988, 0.5729], ["C", 0.5016, 0.8317, 0.5734], ["C", 0.5038, 0.3363, 0.5722], ["C", 0.6714, 0.6681, 0.5742], ["C", 0.8379, 0.9995, 0.5722], ["C", 0.6708, 0.1694, 0.573], ["C", 0.8363, 0.4991, 0.5715], ["C", 0.0046, 0.833, 0.5721], ["C", 0.0027, 0.3303, 0.5716], ["Si", 0.1663, 0.6662, 0.5324], ["Si", 0.3334, 0.9996, 0.5321], ["Si", 0.1666, 0.1659, 0.5314], ["Si", 0.3332, 0.4999, 0.5321], ["Si", 0.5002, 0.8328, 0.5326], ["Si", 0.5009, 0.334, 0.5319], ["Si", 0.6677, 0.6672, 0.5328], ["Si", 0.8341, 0.9997, 0.5321], ["Si", 0.6674, 0.1674, 0.5323], ["Si", 0.8338, 0.4998, 0.5317], ["Si", 0.0008, 0.8333, 0.5319], ["Si", 0.0004, 0.3327, 0.5316], ["C", 0.1667, 0.5, 0.5187], ["C", 0.3333, 0.8333, 0.5187], ["C", 0.1667, 1.0, 0.5187], ["C", 0.3333, 0.3333, 0.5187], ["C", 0.5, 0.6667, 0.5187], ["C", 0.5, 0.1667, 0.5187], ["C", 0.6667, 0.5, 0.5187], ["C", 0.8333, 0.8333, 0.5187], ["C", 0.6667, 1.0, 0.5187], ["C", 0.8333, 0.3333, 0.5187], ["C", 0.0, 0.6667, 0.5187], ["C", 0.0, 0.1667, 0.5187], ["Si", 0.1667, 0.5, 0.4782], ["Si", 0.3333, 0.8333, 0.4782], ["Si", 0.1667, 1.0, 0.4782], ["Si", 0.3333, 0.3333, 0.4782], ["Si", 0.5, 0.6667, 0.4782], ["Si", 0.5, 0.1667, 0.4782], ["Si", 0.6667, 0.5, 0.4782], ["Si", 0.8333, 0.8333, 0.4782], ["Si", 0.6667, 1.0, 0.4782], ["Si", 0.8333, 0.3333, 0.4782], ["Si", 0.0, 0.6667, 0.4782], ["Si", 0.0, 0.1667, 0.4782], ["C", 0.1667, 0.6667, 0.4648], ["C", 0.3333, 0.0, 0.4648], ["C", 0.1667, 0.1667, 0.4648], ["C", 0.3333, 0.5, 0.4648], ["C", 0.5, 0.8333, 0.4648], ["C", 0.5, 0.3333, 0.4648], ["C", 0.6667, 0.6667, 0.4648], ["C", 0.8333, 0.0, 0.4648], ["C", 0.6667, 0.1667, 0.4648], ["C", 0.8333, 0.5, 0.4648], ["C", 0.0, 0.8333, 0.4648], ["C", 0.0, 0.3333, 0.4648], ["Si", 0.1667, 0.6667, 0.4244], ["Si", 0.3333, 0.0, 0.4244], ["Si", 0.1667, 0.1667, 0.4244], ["Si", 0.3333, 0.5, 0.4244], ["Si", 0.5, 0.8333, 0.4244], ["Si", 0.5, 0.3333, 0.4244], ["Si", 0.6667, 0.6667, 0.4244], ["Si", 0.8333, 0.0, 0.4244], ["Si", 0.6667, 0.1667, 0.4244], ["Si", 0.8333, 0.5, 0.4244], ["Si", 0.0, 0.8333, 0.4244], ["Si", 0.0, 0.3333, 0.4244], ["C", 1.0, 0.5, 0.4111], ["C", 0.1667, 0.8333, 0.4111], ["C", 0.0, 0.0, 0.4111], ["C", 0.1667, 0.3333, 0.4111], ["C", 0.3333, 0.6667, 0.4111], ["C", 0.3333, 0.1667, 0.4111], ["C", 0.5, 0.5, 0.4111], ["C", 0.6667, 0.8333, 0.4111], ["C", 0.5, 1.0, 0.4111], ["C", 0.6667, 0.3333, 0.4111], ["C", 0.8333, 0.6667, 0.4111], ["C", 0.8333, 0.1667, 0.4111], ["Si", 1.0, 0.5, 0.3706], ["Si", 0.1667, 0.8333, 0.3706], ["Si", 0.0, 0.0, 0.3706], ["Si", 0.1667, 0.3333, 0.3706], ["Si", 0.3333, 0.6667, 0.3706], ["Si", 0.3333, 0.1667, 0.3706], ["Si", 0.5, 0.5, 0.3706], ["Si", 0.6667, 0.8333, 0.3706], ["Si", 0.5, 1.0, 0.3706], ["Si", 0.6667, 0.3333, 0.3706], ["Si", 0.8333, 0.6667, 0.3706], ["Si", 0.8333, 0.1667, 0.3706], ["C", 0.1667, 0.6667, 0.3571], ["C", 0.3333, 0.0, 0.3571], ["C", 0.1667, 0.1667, 0.3571], ["C", 0.3333, 0.5, 0.3571], ["C", 0.5, 0.8333, 0.3571], ["C", 0.5, 0.3333, 0.3571], ["C", 0.6667, 0.6667, 0.3571], ["C", 0.8333, 0.0, 0.3571], ["C", 0.6667, 0.1667, 0.3571], ["C", 0.8333, 0.5, 0.3571], ["C", 0.0, 0.8333, 0.3571], ["C", 0.0, 0.3333, 0.3571], ["H", 0.1667, 0.6667, 0.3342], ["H", 0.3333, 0.0, 0.3342], ["H", 0.1667, 0.1667, 0.3342], ["H", 0.3333, 0.5, 0.3342], ["H", 0.5, 0.8333, 0.3342], ["H", 0.5, 0.3333, 0.3342], ["H", 0.6667, 0.6667, 0.3342], ["H", 0.8333, 0.0, 0.3342], ["H", 0.6667, 0.1667, 0.3342], ["H", 0.8333, 0.5, 0.3342], ["H", 0.0, 0.8333, 0.3342], ["H", 0.0, 0.3333, 0.3342], ["Si", 0.9962, 0.4968, 0.9994], ["Si", 0.1613, 0.8312, 0.0029], ["Si", 0.9925, 0.9992, 0.0026], ["Si", 0.163, 0.3334, 0.0016], ["Si", 0.3308, 0.6687, 0.9997], ["Si", 0.3251, 0.1643, 0.0009], ["Si", 0.4934, 0.4957, 0.9986], ["Si", 0.668, 0.8424, 0.9972], ["Si", 0.4973, 0.0034, 0.0006], ["Si", 0.6646, 0.3348, 0.9983], ["Si", 0.8262, 0.6616, 0.998], ["Si", 0.8323, 0.1687, 0.0023], ["C", 0.1628, 0.6649, 0.0136], ["C", 0.3297, 0.0008, 0.0142], ["C", 0.1628, 0.1674, 0.0147], ["C", 0.3309, 0.5013, 0.0128], ["C", 0.4988, 0.8358, 0.0127], ["C", 0.4959, 0.331, 0.0128], ["C", 0.6613, 0.6678, 0.0108], ["C", 0.8291, 0.0011, 0.0148], ["C", 0.6637, 0.1686, 0.0129], ["C", 0.8305, 0.4989, 0.0129], ["C", 0.9933, 0.8296, 0.0136], ["C", 0.9989, 0.334, 0.0147], ["Si", 0.1655, 0.6658, 0.0539], ["Si", 0.3331, 0.0006, 0.0543], ["Si", 0.1663, 0.1672, 0.0545], ["Si", 0.3335, 0.5007, 0.0536], ["Si", 0.5004, 0.8337, 0.0533], ["Si", 0.4995, 0.3329, 0.0534], ["Si", 0.6653, 0.667, 0.0525], ["Si", 0.8321, 0.9997, 0.0543], ["Si", 0.6659, 0.1671, 0.0537], ["Si", 0.8329, 0.4998, 0.0532], ["Si", 0.998, 0.8314, 0.0539], ["Si", 0.0001, 0.3335, 0.0544], ["C", 0.1667, 0.5, 0.0672], ["C", 0.3333, 0.8333, 0.0672], ["C", 0.1667, 1.0, 0.0672], ["C", 0.3333, 0.3333, 0.0672], ["C", 0.5, 0.6667, 0.0672], ["C", 0.5, 0.1667, 0.0672], ["C", 0.6667, 0.5, 0.0672], ["C", 0.8333, 0.8333, 0.0672], ["C", 0.6667, 1.0, 0.0672], ["C", 0.8333, 0.3333, 0.0672], ["C", 0.0, 0.6667, 0.0672], ["C", 0.0, 0.1667, 0.0672], ["Si", 0.1667, 0.5, 0.1077], ["Si", 0.3333, 0.8333, 0.1077], ["Si", 0.1667, 1.0, 0.1077], ["Si", 0.3333, 0.3333, 0.1077], ["Si", 0.5, 0.6667, 0.1077], ["Si", 0.5, 0.1667, 0.1077], ["Si", 0.6667, 0.5, 0.1077], ["Si", 0.8333, 0.8333, 0.1077], ["Si", 0.6667, 1.0, 0.1077], ["Si", 0.8333, 0.3333, 0.1077], ["Si", 0.0, 0.6667, 0.1077], ["Si", 0.0, 0.1667, 0.1077], ["C", 0.1667, 0.6667, 0.1211], ["C", 0.3333, 0.0, 0.1211], ["C", 0.1667, 0.1667, 0.1211], ["C", 0.3333, 0.5, 0.1211], ["C", 0.5, 0.8333, 0.1211], ["C", 0.5, 0.3333, 0.1211], ["C", 0.6667, 0.6667, 0.1211], ["C", 0.8333, 0.0, 0.1211], ["C", 0.6667, 0.1667, 0.1211], ["C", 0.8333, 0.5, 0.1211], ["C", 0.0, 0.8333, 0.1211], ["C", 0.0, 0.3333, 0.1211], ["Si", 0.1667, 0.6667, 0.1615], ["Si", 0.3333, 0.0, 0.1615], ["Si", 0.1667, 0.1667, 0.1615], ["Si", 0.3333, 0.5, 0.1615], ["Si", 0.5, 0.8333, 0.1615], ["Si", 0.5, 0.3333, 0.1615], ["Si", 0.6667, 0.6667, 0.1615], ["Si", 0.8333, 0.0, 0.1615], ["Si", 0.6667, 0.1667, 0.1615], ["Si", 0.8333, 0.5, 0.1615], ["Si", 0.0, 0.8333, 0.1615], ["Si", 0.0, 0.3333, 0.1615], ["C", 1.0, 0.5, 0.1748], ["C", 0.1667, 0.8333, 0.1748], ["C", 0.0, 0.0, 0.1748], ["C", 0.1667, 0.3333, 0.1748], ["C", 0.3333, 0.6667, 0.1748], ["C", 0.3333, 0.1667, 0.1748], ["C", 0.5, 0.5, 0.1748], ["C", 0.6667, 0.8333, 0.1748], ["C", 0.5, 1.0, 0.1748], ["C", 0.6667, 0.3333, 0.1748], ["C", 0.8333, 0.6667, 0.1748], ["C", 0.8333, 0.1667, 0.1748], ["Si", 1.0, 0.5, 0.2153], ["Si", 0.1667, 0.8333, 0.2153], ["Si", 0.0, 0.0, 0.2153], ["Si", 0.1667, 0.3333, 0.2153], ["Si", 0.3333, 0.6667, 0.2153], ["Si", 0.3333, 0.1667, 0.2153], ["Si", 0.5, 0.5, 0.2153], ["Si", 0.6667, 0.8333, 0.2153], ["Si", 0.5, 1.0, 0.2153], ["Si", 0.6667, 0.3333, 0.2153], ["Si", 0.8333, 0.6667, 0.2153], ["Si", 0.8333, 0.1667, 0.2153], ["C", 0.1667, 0.6667, 0.2288], ["C", 0.3333, 0.0, 0.2288], ["C", 0.1667, 0.1667, 0.2288], ["C", 0.3333, 0.5, 0.2288], ["C", 0.5, 0.8333, 0.2288], ["C", 0.5, 0.3333, 0.2288], ["C", 0.6667, 0.6667, 0.2288], ["C", 0.8333, 0.0, 0.2288], ["C", 0.6667, 0.1667, 0.2288], ["C", 0.8333, 0.5, 0.2288], ["C", 0.0, 0.8333, 0.2288], ["C", 0.0, 0.3333, 0.2288], ["H", 0.1667, 0.6667, 0.2517], ["H", 0.3333, 0.0, 0.2517], ["H", 0.1667, 0.1667, 0.2517], ["H", 0.3333, 0.5, 0.2517], ["H", 0.5, 0.8333, 0.2517], ["H", 0.5, 0.3333, 0.2517], ["H", 0.6667, 0.6667, 0.2517], ["H", 0.8333, 0.0, 0.2517], ["H", 0.6667, 0.1667, 0.2517], ["H", 0.8333, 0.5, 0.2517], ["H", 0.0, 0.8333, 0.2517], ["H", 0.0, 0.3333, 0.2517], ["Al", 0.3776, 0.233, 0.6872], ["Al", 0.0231, 0.777, 0.6431], ["Al", 0.6407, 0.6116, 0.8357], ["O", 0.0682, 0.6736, 0.8184], ["O", 0.2398, 0.692, 0.6863], ["O", 0.8935, 0.35, 0.6698], ["O", 0.5114, 0.2306, 0.6641], ["O", 0.2627, 0.8613, 0.8414], ["O", 0.1907, 0.1175, 0.6722], ["O", 0.4761, 0.0013, 0.9651], ["O", 0.8465, 0.1824, 0.9674], ["O", 0.4879, 0.4984, 0.6213], ["O", 0.3421, 0.6401, 0.8005], ["Al", 0.0005, 0.3261, 0.948], ["Al", 0.1801, 0.1563, 0.6357], ["Al", 0.1913, 0.883, 0.9], ["Al", 0.9775, 0.5117, 0.8965], ["O", 0.0766, 0.9159, 0.919], ["O", 0.9636, 0.8367, 0.6726], ["O", 0.6133, 0.5231, 0.9122], ["Al", 0.1408, 0.6686, 0.8536], ["O", 0.0218, 0.4937, 0.7166], ["Al", 0.1773, 0.9924, 0.7291], ["O", 0.0313, 0.0205, 0.72], ["Al", 0.2922, 0.0481, 0.8421], ["O", 0.4706, 0.46, 0.9638], ["O", 0.3812, 0.9289, 0.6676], ["O", 0.8323, 0.6169, 0.7189], ["Al", 0.1667, 0.6175, 0.7944], ["O", 0.1107, 0.7006, 0.8893], ["O", 0.1748, 0.8472, 0.967], ["O", 0.6641, 0.1937, 0.7172], ["O", 0.349, 0.9087, 0.9183], ["O", 0.675, 0.3663, 0.621], ["Al", 0.1417, 0.3227, 0.7828], ["Al", 0.3128, 0.3201, 0.9478], ["Al", 0.9993, 0.3065, 0.6423], ["O", 0.1525, 0.3006, 0.6201], ["O", 0.3809, 0.2579, 0.853], ["O", 0.7153, 0.5678, 0.8644], ["O", 0.7086, 0.9196, 0.7597], ["Al", 0.9023, 0.0245, 0.7467], ["O", 0.2549, 0.0347, 0.8781], ["O", 0.6876, 0.8829, 0.9634], ["O", 0.9519, 0.1314, 0.664], ["O", 0.6895, 0.8615, 0.6217], ["Al", 0.3582, 0.2195, 0.8903], ["O", 0.1398, 0.404, 0.7494], ["O", 0.6271, 0.3792, 0.7607], ["O", 0.2562, 0.2837, 0.9112], ["O", 0.9914, 0.9961, 0.9683], ["Al", 0.782, 0.6958, 0.685], ["Al", 0.9974, 0.0144, 0.6827], ["O", 0.1753, 0.8328, 0.6216], ["O", 0.0188, 0.1354, 0.776], ["O", 0.6767, 0.0713, 0.6666], ["O", 0.5034, 0.8733, 0.7152], ["O", 0.6616, 0.3402, 0.9635], ["O", 0.2268, 0.0459, 0.7643], ["O", 0.9989, 0.6205, 0.6621], ["O", 0.622, 0.6503, 0.7082], ["O", 0.7553, 0.8708, 0.6785], ["Al", 0.0793, 0.2625, 0.8987], ["O", 0.3381, 0.1845, 0.619], ["O", 0.6466, 0.601, 0.7654], ["O", 0.8744, 0.6614, 0.6198], ["O", 0.8142, 0.503, 0.9071], ["O", 0.0776, 0.4132, 0.8055], ["B", 0.3612, 0.604, 0.8275], ["Al", 0.5185, 0.0836, 0.9271], ["Al", 0.842, 0.4897, 0.6426], ["B", 0.6234, 0.475, 0.7797], ["O", 0.9554, 0.152, 0.9244], ["O", 0.4772, 0.211, 0.9141], ["Al", 0.5485, 0.3985, 0.6457], ["O", 0.1272, 0.9444, 0.8171], ["Al", 0.1231, 0.9761, 0.9521], ["O", 0.5092, 0.0654, 0.7582], ["O", 0.6643, 0.0665, 0.9196], ["O", 0.4618, 0.5739, 0.8372], ["O", 0.9689, 0.4515, 0.6198], ["O", 0.2893, 0.1519, 0.9645], ["O", 0.0678, 0.5821, 0.7608], ["O", 0.1638, 0.3321, 0.9651], ["O", 0.3207, 0.6503, 0.6219], ["O", 0.9874, 0.4783, 0.8598], ["O", 0.4091, 0.133, 0.811], ["Al", 0.3535, 0.5107, 0.6492], ["O", 0.3946, 0.3855, 0.6664], ["Al", 0.0734, 0.006, 0.7867], ["Al", 0.5274, 0.0834, 0.653], ["O", 0.8288, 0.1034, 0.7222], ["Al", 0.5762, 0.7765, 0.6944], ["Al", 0.7361, 0.7884, 0.7797], ["O", 0.164, 0.4451, 0.6613], ["Al", 0.7742, 0.0004, 0.647], ["O", 0.2516, 0.8343, 0.7895], ["Al", 0.0767, 0.5266, 0.6795], ["Al", 0.0016, 0.6458, 0.7298], ["Al", 0.0795, 0.3995, 0.8437], ["Al", 0.5343, 0.2182, 0.7347], ["O", 0.5939, 0.4539, 0.8084], ["O", 0.3272, 0.6846, 0.965], ["O", 0.9992, 0.475, 0.9652], ["O", 0.9199, 0.8741, 0.7671], ["Al", 0.3433, 0.7586, 0.6532], ["O", 0.813, 0.6418, 0.9636], ["O", 0.7143, 0.5323, 0.6635], ["B", 0.7107, 0.5338, 0.8924], ["O", 0.3527, 0.0763, 0.7127], ["B", 0.0808, 0.4828, 0.7426], ["B", 0.172, 0.8272, 0.8155], ["Al", 0.4145, 0.3073, 0.8174], ["Al", 0.6373, 0.5206, 0.7295], ["Al", 0.7798, 0.0379, 0.9406], ["O", 0.8496, 0.1626, 0.6203], ["O", 0.0767, 0.2615, 0.8622], ["Al", 0.7935, 0.1959, 0.6932], ["O", 0.4964, 0.3458, 0.7165], ["O", 0.284, 0.3094, 0.7965], ["Al", 0.3292, 0.8677, 0.7033], ["O", 0.1545, 0.818, 0.7231], ["O", 0.4584, 0.6892, 0.6658], ["O", 0.0291, 0.9993, 0.6204], ["O", 0.5075, 0.0072, 0.6197], ["O", 0.7366, 0.7631, 0.8153], ["Al", 0.3254, 0.833, 0.9519], ["Al", 0.6989, 0.4927, 0.9421], ["Al", 0.6364, 0.0203, 0.7382], ["O", 0.0502, 0.4111, 0.9129], ["O", 0.2478, 0.5811, 0.8472], ["Al", 0.3637, 0.0173, 0.7815]]}, "definitions": "The barrier for holes is the channel's valence edge less the insulator's, and that for electrons is the insulator's conduction edge less the channel's. By our own rule, the glass's valence edge passes over one filled level for every 20 anions, which in oxides usually puts it 0.2 to 0.7 eV under the highest, and with nitrogen can put it further. Its conduction edge passes over up to as many empty levels that are spread over fewer than ten atoms.", "run_times": ["r²SCAN and HSE06 on the channel's crystal (8 atoms): 8 s on 16 vCPUs (Intel Xeon).", "melt, quench and vibrations of the glass with PET-MAD, 6 runs (125 atoms): 1,231 to 2,042 s each on 4 vCPUs (AMD EPYC, Intel Xeon).", "r²SCAN relaxation of the glass in the DFT code, 6 runs (125 atoms): 107 to 1,003 s each on 16 vCPUs (AMD EPYC, Intel Xeon).", "levels of the glass in the DFT code, once with HSE06 and twice with dielectric-dependent PBE0, 6 runs (125 atoms): 132 to 288 s each on 16 vCPUs (AMD EPYC, Intel Xeon).", "melt and quench of the insulator on the channel with PET-MAD, 10 runs (300 atoms): 664 to 3,143 s each on 16 vCPUs (AMD EPYC, Intel Xeon).", "r²SCAN relaxation of the stack in the DFT code, 10 runs (396 atoms): 184 to 612 s each on 16 vCPUs (Intel Xeon)."]}